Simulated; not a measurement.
{"formula": "CeHfTi2O8", "space_group": "I-4", "property": "band gap", "method": {"name": "HSE06, without phonons or spin–orbit coupling, but for the values that name the coupling", "program": "dft", "known_error": "In our three tests on gaps that end in an empty f level, HSE06 without spin–orbit coupling lay 0 to 1.1 eV above the measured optical gap."}, "notes": ["HSE06's band edges were sought on its k-mesh, at points where the ground state's bands lie at or near their edges, and where its own levels pointed to a narrower gap. So a place that symmetry doesn't fix is usually taken from those bands, and is only rough.", "The change that spin–orbit coupling makes to the gap is from HSE06 made self-consistent with it.", "Coordinates of k are in the reciprocal axes of the conventional cell."], "structure": {"cell": {"a": 5.048, "c": 10.748}, "sites": [["Ce", "2a", 0, 0, 0], ["Hf", "2c", 0, 0.5, 0.25], ["Ti", "2b", 0, 0, 0.5], ["Ti", "2d", 0, 0.5, 0.75], ["O", "8g", 0.1674, 0.262, 0.4097], ["O", "8g", 0.1897, 0.7608, 0.8309]], "relaxed_in": "r²SCAN", "starting_structure": "a calculated one from the Alexandria database"}, "values": {"band_gap_eV": 3.51, "gap_type": "indirect, but nearly direct", "valence_top_at": "near k = (0.6, 0.05, 0)", "conduction_bottom_at": "zone-boundary point k = (0.5, 0, 0.5)", "least_direct_gap_eV": 3.53, "least_direct_gap_at": "near k = (0.6, 0.05, 0)", "band_gap_with_spin_orbit_eV": 3.37, "least_direct_gap_with_spin_orbit_eV": 3.38}, "ground_state": {"method": "r²SCAN", "program": "dft", "energy_above_hull_meV_per_atom": 51, "band_gap_eV": 2.12, "band_gap_with_spin_orbit_eV": 1.96, "magnetic_order": "none"}, "run_times": {"this_property": ["HSE06 single point with band energies, 2 runs (12 atoms): 54 s (32 k-points, bands at 4 k-points) and 1.9 min (75 k-points, bands at 8 k-points) on 16 vCPUs (Intel Xeon).", "HSE06+SOC single point with band energies (12 atoms, 32 k-points, bands at 4 k-points): 4.2 min on 16 vCPUs (Intel Xeon).", "Together these used 1.9 vCPU-hours."]}}